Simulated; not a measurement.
{"formula": "In2S3", "space_group": "R-3c", "property": "point defect", "of": {"defect": "Sn on In's site"}, "method": {"name": "HSE06 supercell at one k-point, with the atoms held where r²SCAN left them after a search in PBEsol, and corrected for its size", "program": "VASP 6.6.1, with our DFT code for the band gap and the permittivities, and pydefect 0.10.1 for the correction", "known_error": "Twenty donors' levels were 0.13 eV from measured ones on average, but the eight deeper than 0.1 eV were 0.3 off and the worst 1.2."}, "notes": ["Charges from +1 to −1 were calculated, in a supercell of 50 atoms whose images lie 9.6 Å apart. There, at one mean-value k-point, away from Γ, VASP relaxed eight defect structures with PBEsol, and then, with r²SCAN, the best at each charge that the defect held. A relaxation stops, often at its first step in the second functional, once it is predicted to gain under 4 meV more in the first or 8 meV in the second, and that gain is counted. One that runs out of steps may have up to 50 meV left. The size correction (after Kumagai and Oba) uses a static permittivity of 17 to 22 by axis.", "Only the nearest neighbours are listed, so longer bonds may be left out.", "A shallow level's depth isn't the hybrid's own, since the model takes its mass and permittivity from the study in r²SCAN.", "The remaining notes are on the crystal's structure and ground state.", "The measured crystal that matches it was made under high pressure, and may be only metastable at normal pressure.", "A real form can lie above another if it is made at high pressure or temperature. DFT can also misrank two forms, as r²SCAN puts rutile above anatase, and hcp Co above bcc."], "values": {"host_band_gap_eV": 1.39, "stable_charges": [1, 0], "transition_levels": [{"charges": "+1/0", "above_valence_band_eV": 1.39, "below_conduction_band_eV": 0.0, "kind": "shallow donor"}]}, "structure": {"cell": {"a": 6.6, "c": 17.729}, "sites": [["In", "12c", 0, 0, 0.1456], ["S", "18e", 0.2996, 0, 0.25]], "relaxed_in": "r²SCAN", "starting_structure": "a measured one from the Crystallography Open Database"}, "ground_state": {"method": "r²SCAN", "program": "our DFT code", "energy_above_hull_meV_per_atom": 21, "magnetic_order": "none"}, "notes_on_the_results": {"notes": ["VASP then ran HSE06 on two of the defect's structures and on the perfect cell, with the atoms held. Those are the states that were stable in r²SCAN or might become so, and the hybrid hasn't tested any other charge. The valence-band top is the perfect cell's highest level, moved by r²SCAN's step from its k-point to the true top, and the gap of 1.4 eV is HSE06's by our DFT code.", "As the Fermi level rises through the gap, the defect's charge goes from +1 to 0. (+1/0) is shallow: no deeper state of its electron was found, and a hydrogen-like model with a calculated band mass of 0.12 free-electron masses binds it by under 0.01 eV. No negative state was found to be stable in the gap.", "Counting from the valence-band top, the study from r²SCAN's energies, in the same gap, has (+1/0) shallow, under 0.01 eV from the conduction-band bottom by a hydrogen-like model.", "At a charge of +1, it has 6 S at 2.53 to 2.65 Å, where In had 6 S at 2.57 to 2.71 Å.", "The remaining notes are on the crystal's structure and ground state.", "The crystal lies 21 meV per atom above another structure of this formula, a measured one (COD 4000813) in space group I4_1/amd.", "At its size, the gap in r²SCAN is typically 20 to 40% too narrow, by our tests, and can be under half the real one."]}, "run_times": {"this_property": ["Our DFT code, r²SCAN single point (10 atoms, 50 k-points): 3 s on 4 vCPUs (AMD EPYC 9R45).", "Our DFT code, HSE06 single point with band energies (10 atoms, 4×4×4 k-mesh, bands at 2 k-points): 26 s on 16 vCPUs (AMD EPYC).", "Our DFT code, r²SCAN single point with band energies (10 atoms, 108 k-points, bands at 4 k-points): 4 s on 4 vCPUs (AMD EPYC 9R45).", "Our DFT code, r²SCAN DFPT Γ-point phonons, permittivity and Born charges with their ground state (10 atoms, 100 k-points, 8×8×8 k-mesh for the density and further k-points of its own for the field's response): 2.5 min on 4 vCPUs (Intel Xeon 6975P-C).", "pydefect, finite-size charge corrections, 15 runs: 2 to 4 s each on 4 vCPUs (AMD EPYC), summing to 36 s.", "Its runs, timed or not, include those on the perfect crystal, and the semilocal search for the defect's structures."]}}